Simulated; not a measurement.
{"formula": "Sr2AgSn3", "space_group": "Fmmm", "property": "relaxed structure and formation energy", "method": {"name": "r²SCAN", "program": "dft", "known_error": "On alloys and other crystals with few anions or none in our tests, it missed measured formation enthalpies by 0.05 eV per atom and volumes by 1.5% on average. Its competing phases and elements may have used any of our builds. Put on one zero, their energies agreed within 0.13 meV per atom in nine of ten, but about one magnetic run in fifty ended in another state."}, "notes": ["A learned potential took the relaxation's first steps, and DFT finished it. No distortion of lower symmetry was looked for, except any that an order of spins or orbitals brings, so the crystal may be unstable against one.", "The values with spin–orbit coupling rest on a further run, with no atom moved. All the others leave it out.", "The hull is built from a list of measured and predicted phases of these elements, in the same method. Most of those were relaxed by a learned potential and then loosely by DFT, which in a few left the potential's cell as it was.", "In our tests the cohesive energies of 22 transition metals missed by 0.4 eV per atom on average, and a compound carries its elements' errors in proportion.", "The states at the Fermi level are averaged over about 0.1 eV.", "A label such as Sr1 counts that element's sites, in the structure's order.", "The formation energy is relative to fcc Sr (ferromagnetic in r²SCAN, unlike the real metal; the moments lower that metal by about 8 meV per Sr atom), fcc Ag and grey Sn.", "r²SCAN puts grey tin, the reference for Sn, about 0.1 eV per atom too far below white tin, the metal (against the real difference in Mehl et al., arXiv:2010.07168). So a metal's formation energy can be about 0.1 eV too high for each Sn atom, as our fit to measured intermetallics also finds, with a wide scatter. That changes its energy above the hull only where elemental Sn is a competing phase."], "values": {"formation_energy_eV_per_atom": -0.579, "energy_above_hull_meV_per_atom": 12, "cohesive_energy_eV_per_atom": 3.29, "band_gap_eV": 0.0, "states_at_fermi_level_per_eV_per_atom": 0.24, "unenhanced_sommerfeld_coefficient_mJ_per_K2_per_mol_of_atoms": 0.58, "density_g_per_cm3": 5.71, "volume_Å3_per_atom": 30.99, "magnetic_order": "none", "formation_energy_with_spin_orbit_eV_per_atom": -0.581, "band_gap_with_spin_orbit_eV": 0.0, "states_at_fermi_level_with_spin_orbit_per_eV_per_atom": 0.24, "dimensions_of_bonding": 3, "is_polar": false, "nearest_neighbours_Å": {"Ag–Sn": 2.68, "Sr–Sn": 3.61}, "neighbours": {"Sr1": "8 Sn at 3.61 Å and 4 Ag at 3.63 Å", "Sr2": "10 Sn (4 at 3.63, 2 at 3.64 and 4 at 3.66 Å) and 2 Ag at 3.67 Å", "Ag": "3 Sn at 2.68 Å and 6 Sr (4 at 3.63 and 2 at 3.67 Å)", "Sn1": "1 Ag at 2.68 Å, 2 Sn at 2.81 Å and 6 Sr (4 at 3.61 and 2 at 3.64 Å)", "Sn2": "1 Ag at 2.68 Å, 2 Sn at 2.79 and 2.81 Å and 6 Sr (2 at 3.61, 2 at 3.63 and 2 at 3.66 Å)"}, "lowest_mixture_of_other_formulas": [{"formula": "SrSn2", "space_group": "P6_3mc", "share_of_atoms": 0.5, "formation_energy_eV_per_atom": -0.604, "structure_is_by_analogy": true}, {"formula": "SrAgSn", "space_group": "Imm2", "share_of_atoms": 0.5, "formation_energy_eV_per_atom": -0.578, "structure_is_by_analogy": true}], "energy_above_that_mixture_meV_per_atom": 12}, "structure": {"cell": {"a": 9.52, "b": 9.502, "c": 16.444}, "sites": [["Sr", "8f", 0.25, 0.25, 0.25], ["Sr", "8g", 0.2452, 0, 0], ["Ag", "8i", 0, 0, 0.3329], ["Sn", "8i", 0, 0, 0.1699], ["Sn", "16m", 0, 0.2429, 0.4151]], "relaxed_in": "r²SCAN", "before_relaxation": {"source": "a guess, made by putting other elements into a known structure and scaling its cell", "space_group": "Fmmm", "cell": {"a": 9.44, "b": 9.596, "c": 16.601}, "sites": [["Sr", "8f", 0.25, 0.25, 0.25], ["Sr", "8g", 0.2486, 0, 0], ["Ag", "8i", 0, 0, 0.3332], ["Sn", "8i", 0, 0, 0.1707], ["Sn", "16m", 0, 0.2431, 0.4147]]}}, "notes_on_the_results": {"notes": ["Another structure of this formula, one from Alexandria in space group Cm, lies 55 meV per atom above the crystal.", "No moments survive from a start with parallel spins.", "Its electrons could fill whole bands, but these overlap the next by at least 0.83 eV."]}, "run_times": {"relaxation_and_ground_state": ["The learned potential PET-MAD, first guess at the structure, which DFT may not use (12 atoms): 9 s on 4 vCPUs (AMD EPYC).", "r²SCAN single point, 3 runs (12 atoms): from 28 s (96 k-points, light settings) to 42 s (96 k-points, spin-polarised, light settings) on 4 vCPUs (Intel Xeon), summing to 1.7 min.", "r²SCAN single point (12 atoms, 243 k-points): 15 s on 16 vCPUs (Intel Xeon).", "r²SCAN relaxation (12 atoms, 128 k-points, 5 steps): 16 s on 16 vCPUs (Intel Xeon).", "r²SCAN single point with band energies (12 atoms, 128 k-points, bands at 110 k-points): 36 s on 16 vCPUs (Intel Xeon).", "r²SCAN single point with density of states (12 atoms, 54 k-points, 432-point k-mesh for the density of states): 12 s on 16 vCPUs (Intel Xeon).", "r²SCAN+SOC single point with density of states (12 atoms, 54 k-points, 432-point k-mesh for the density of states): 60 s on 16 vCPUs (Intel Xeon).", "Together these used 44 vCPU-minutes."]}}